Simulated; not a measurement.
{"formula": "La3Ga4Cl", "space_group": "I4/mcm", "property": "Bader charges", "method": {"name": "r²SCAN, with Bader's analysis of the density", "program": "our DFT code", "known_error": "In our tests on over 100 crystals, our DFT code's and VASP's mean charges of an element differed by 0.01 e in the median, and by about 0.3 e at most, in perchlorates, where our DFT code's match a calculation with all the electrons."}, "notes": ["A Bader charge is not an oxidation state: in a salt it's usually smaller, and in an alloy it also counts how the atoms share the space.", "Our own script averages the atoms' charges, and gives any maximum of the density on a bond between two like atoms of a non-metal or metalloid to those atoms.", "Electrons between the atoms, as in an electride, count as an atom's unless the density has a maximum there."], "structure": {"cell": {"a": 8.197, "c": 11.419}, "sites": [["La", "4a", 0, 0, 0.25], ["La", "8h", 0.1606, 0.6606, 0], ["Ga", "16l", 0.1427, 0.6427, 0.2998], ["Cl", "4c", 0, 0, 0]], "relaxed_in": "r²SCAN", "starting_structure": "a measured one from the Crystallography Open Database"}, "values": {"mean_charges_e": {"La": 1.43, "Ga": -0.85, "Cl": -0.91}, "mean_basin_volumes_Å3": {"La": 23.6, "Ga": 24.4, "Cl": 23.3}}, "ground_state": {"method": "r²SCAN", "program": "our DFT code", "energy_above_hull_meV_per_atom": 0, "magnetic_order": "none"}, "run_times": {"this_property": ["Our DFT code, r²SCAN single point with Bader charges (16 atoms, 6×6×6 k-mesh): 54 s on 4 vCPUs (AMD EPYC)."]}}